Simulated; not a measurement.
{"formula": "La3Co2Ga9", "space_group": "Immm", "property": "magnetic ground state among collinear orders", "method": {"name": "r²SCAN", "program": "dft", "known_error": "On metals of V to Ni other than oxides and halides in our tests, it told rightly whether a magnet has a net moment or is an antiferromagnet in 82 of 96, made strong magnets' net moments 14% too large on average, and gave moments to 13 of 22 that have no magnetic order. Its competing phases and elements may have used any of our builds. Put on one zero, their energies agreed within 0.13 meV per atom in nine of ten, but about one magnetic run in fifty ended in another state."}, "notes": ["The moments are spins alone, and a site's is that within a sphere whose radius is about 0.4 of its atom's shortest bond.", "A label such as La2 counts that element's sites, in the structure's order.", "r²SCAN puts the magnetic metals Cr, Fe and Co too low in energy beside many of their compounds, so one that has been made can seem unstable, most of all where that element is among its competing phases.", "Plain r²SCAN's moments in the antiferromagnetic metals that we tested were about right where the measured ones are large, but 1 to 2 μB too high where those are about 2 μB or less. Plain r²SCAN also gives moments, small or large, to many metals that have no magnetic order."], "caution": "Some of these results are doubtful; see the notes after them.", "structure": {"cell": {"a": 4.333, "b": 9.634, "c": 12.769}, "sites": [["La", "2a", 0, 0, 0], ["La", "4i", 0, 0, 0.3056], ["Co", "4h", 0, 0.1914, 0.5], ["Ga", "2d", 0.5, 0, 0.5], ["Ga", "8l", 0, 0.2822, 0.1316], ["Ga", "8l", 0, 0.3582, 0.3472]], "relaxed_in": "r²SCAN", "starting_structure": "a calculated one from the Alexandria database"}, "values": {"magnetic_order": "antiferromagnetic", "kind_of_order_is_decided_in_this_method": true, "net_moment_μB_per_formula_unit": 0.0, "site_moments_μB": {"La2": [0.04, -0.04], "Co": [1.51, -1.51]}, "list_of_orders": [{"order": "the ground state's order (spins opposed in none of the Co–Co pairs at 3.66 Å, none at 4.35 Å, all at 5.90 Å and half at 6.85 Å)", "energy_meV_per_magnetic_atom": -23}, {"order": "spins opposed in none of the Co–Co pairs at 3.66 Å, all at 4.35 Å, none at 5.90 Å and half at 6.85 Å", "energy_meV_per_magnetic_atom": -12.5}, {"order": "spins opposed in none of the Co–Co pairs at 3.66 Å, none at 4.35 Å, none at 5.90 Å and all at 6.85 Å", "energy_meV_per_magnetic_atom": -12.1}, {"order": "spins opposed in all of the Co–Co pairs at 3.66 Å, all at 4.35 Å, none at 5.90 Å and half at 6.85 Å", "energy_meV_per_magnetic_atom": -9.9}, {"order": "parallel spins", "energy_meV_per_magnetic_atom": 0}]}, "ground_state": {"method": "r²SCAN", "program": "dft", "energy_above_hull_meV_per_atom": 90}, "notes_on_the_results": {"notes": ["By their coarse meshes of k-points, the list's energies can be several meV off.", "Spins are parallel out to 5.69 Å, and opposed in all of the Co–Co pairs at 5.95 Å and in half at 6.84 Å. The spins form (011) layers 2.9 to 4.7 Å apart, two up and two down.", "This is the lowest state found from 11 collinear starts. The list's distances and energies, per Co, are from rougher runs with fewer k-points, on the structure relaxed from parallel spins. With the two compared states relaxed and with the full k-points, this state lies 26 meV per Co below parallel spins. The list leaves out further states, from +1.7 up.", "By our own fit to the orders' energies, the couplings compete. So a non-collinear order, which this search leaves out, may be lower."]}}